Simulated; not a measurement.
{"formula": "MgHgS2", "space_group": "Pmc2_1", "property": "Bader charges", "method": {"name": "r²SCAN, with Bader's analysis of the density", "program": "our DFT code", "known_error": "In our tests on over 100 crystals, our DFT code's and VASP's mean charges of an element differed by 0.01 e in the median, and by about 0.3 e at most, in perchlorates, where our DFT code's match a calculation with all the electrons."}, "notes": ["A Bader charge is not an oxidation state: in a salt it's usually smaller, and in an alloy it also counts how the atoms share the space.", "Our own script averages the atoms' charges, and gives any maximum of the density on a bond between two like atoms of a non-metal or metalloid to those atoms.", "The values leave out spin–orbit coupling.", "The remaining notes are on the crystal's structure and ground state.", "The gap in r²SCAN is typically 20 to 30% too narrow, by our tests."], "structure": {"cell": {"a": 4.113, "b": 7.057, "c": 6.689}, "sites": [["Mg", "2a", 0, 0.1691, 0], ["Hg", "2b", 0.5, 0.3271, 0.4958], ["S", "2a", 0, 0.1538, 0.6341], ["S", "2b", 0.5, 0.3259, 0.1121]], "relaxed_in": "r²SCAN", "starting_structure": "a calculated one from the Alexandria database"}, "values": {"mean_charges_e": {"Mg": 1.68, "Hg": 0.6, "S": -1.14}, "mean_basin_volumes_Å3": {"Mg": 6.4, "Hg": 25.1, "S": 32.8}}, "ground_state": {"method": "r²SCAN", "program": "our DFT code", "energy_above_hull_meV_per_atom": 35, "magnetic_order": "none"}, "run_times": {"this_property": ["Our DFT code, r²SCAN single point with Bader charges (8 atoms, 192 k-points): 15 s on 4 vCPUs (AMD EPYC)."]}}